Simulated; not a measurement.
{"formula": "LaCuAs", "space_group": "P6_3/mmc", "property": "electric field gradients and quadrupole couplings", "method": {"name": "r²SCAN", "program": "dft", "known_error": "In our tests on 74 crystals, 83 quadrupole couplings of various elements lay typically 10% from the measured ones, and within 25% four times in five, though small ones can be far off."}, "notes": ["The gradients are for atoms at rest. Vzz is the tensor's principal value of largest size. A coupling is the size of eQVzz/h, for the isotope's tabulated quadrupole moment Q (Stone, IAEA, INDC(NDS)-0833, 2021)."], "caution": "Some of these results are doubtful; see the notes after them.", "structure": {"cell": {"a": 4.15, "c": 8.643}, "sites": [["La", "2a", 0, 0, 0], ["Cu", "2c", "1/3", "2/3", 0.25], ["As", "2d", "1/3", "2/3", 0.75]], "relaxed_in": "r²SCAN", "starting_structure": "a calculated one from the Alexandria database"}, "values": {"sites": {"La": {"Vzz_1e21_V_per_m2": -0.67, "asymmetry": 0.0, "isotope": "139La", "quadrupole_coupling_size_MHz": 3.35, "highest_NQR_line_MHz": 0.718}, "Cu": {"Vzz_1e21_V_per_m2": 3.39, "asymmetry": 0.0, "Vzz_axis": "along c", "isotope": "63Cu", "quadrupole_coupling_size_MHz": 18.1, "highest_NQR_line_MHz": 9.03}, "As": {"Vzz_1e21_V_per_m2": -4.93, "asymmetry": 0.0, "isotope": "75As", "quadrupole_coupling_size_MHz": 37.1, "highest_NQR_line_MHz": 18.5}}}, "ground_state": {"method": "r²SCAN", "program": "dft", "energy_above_hull_meV_per_atom": 162, "magnetic_order": "none"}, "notes_on_the_results": {"notes": ["By Löwdin's projections, Cu's d orbitals hold 9.70 electrons, and dxy + dx²−y² − (dxz + dyz)/2 − dz² is −0.02, with z along the axis of Vzz. These counts move charge from anions to cations, so they compare only between sites with like neighbours, and to about 0.03 electron. A positive imbalance makes Vzz more positive, but uneven p orbitals, which aren't counted, often outweigh it.", "At La and As, a coarser mesh of k-points may change the gradient by up to a quarter, or by 0.04 × 10²¹ V/m² where it is small."]}, "run_times": {"this_property": ["r²SCAN single point with electric field gradients (6 atoms, 4,000 k-points): 16 s on 16 vCPUs (Intel Xeon).", "r²SCAN single point with electric field gradients (6 atoms, 1,800 k-points): 26 s on 4 vCPUs (Intel Xeon).", "r²SCAN single point (6 atoms, 864 k-points): 40 s on 4 vCPUs (Intel Xeon).", "Together these used 8.7 vCPU-minutes."]}}